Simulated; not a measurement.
{"series": "Wet etching by water, with no further water molecules: Si–OSiH₃, with OH or F on the centre", "what_changes": "the number of F groups on the centre", "about": "These values are gathered from the members' own records, and the series may have further members that aren't given here. A pair of members is compared in the methods that have both. The methods disagree on it if two put it in opposite orders, each by more than any stated margin, and it's otherwise too close to tell if one is within that margin. Signs are counted likewise. A percentage is null where the mean size is within the margin. Agreement between methods doesn't show that they're right.", "quantities": [{"quantity": "the free-energy barrier at 25 °C, in kJ/mol, as the largest rise from the separate reactants, their complex or an intermediate", "methods_and_checks": ["Each cluster is a free molecule, whose name gives the bond that breaks after a dash, or as atoms 1 and 2 of its SMILES, and one step's rate isn't a film's etch rate. The functionals' values are def2-TZVPD single points by PySCF 2.15.1, in SMD water unless another continuum is named, on B3LYP-D4's structures, which a learned potential proposed, and with B3LYP-D4's vibrations. Any CCSD(T) is Psi4 1.11's DLPNO, with MP2's correction to the basis limit and ωB97M-V's solvation. The separate reactants are the cluster alone, and the etchant with its waters, each at 1 mol/L but for water, which is pure. Every method's barrier is along the path whose top is the lowest found by ωB97M-V, though it may start from a minimum beside that path, and every method's highest free energy is on that same path, which needn't be the lowest by the other methods. These calculations missed their check against measurements. ωB97M-V's barriers are 13 kJ/mol (17%) off on average for molecules in water, and order 49 of 53 clearly different pairs rightly, but its differences are about as far off as the measured ones are large. Against films' etch rates it's 27 kJ/mol (30%) off for Si, Ge and their compounds, and 44 (54%) too low for metals' oxides. It orders only 24 of 35 clear pairs of films rightly, and wrongly makes nitride faster than silica in dilute HF, and Ge slower than Si in H₂O₂."], "members": [{"member": "Si(OH)₃–OSiH₃", "note": "Associative.", "ωB97M-V": 143.0, "PBE0-D3(BJ)": 139.4, "r²SCAN-D4": 133.9, "LC-ωPBE-D3(BJ)": 142.9, "CCSD(T)": 152.6, "ωB97M-V in C-PCM": 142.0}, {"member": "Si(OH)₂F–OSiH₃", "note": "Associative.", "ωB97M-V": 125.7, "PBE0-D3(BJ)": 121.8, "r²SCAN-D4": 116.4, "LC-ωPBE-D3(BJ)": 124.3, "CCSD(T)": 135.9, "ωB97M-V in C-PCM": 125.2}, {"member": "Si(OH)F₂–OSiH₃", "note": "Associative. Its record lists a doubt.", "ωB97M-V": 120.7, "PBE0-D3(BJ)": 117.9, "r²SCAN-D4": 112.5, "LC-ωPBE-D3(BJ)": 118.7, "CCSD(T)": 131.5, "ωB97M-V in C-PCM": 121.3}, {"member": "SiF₃–OSiH₃", "note": "Associative.", "ωB97M-V": 112.0, "PBE0-D3(BJ)": 108.1, "r²SCAN-D4": 103.1, "LC-ωPBE-D3(BJ)": 109.4, "CCSD(T)": 124.2, "ωB97M-V in C-PCM": 112.8}], "agreement": {"margin": 4.0, "all methods": {"on_each_member's_sign": {"agree": 4, "disagree": 0}, "on_each_pair's_order": {"agree": 5, "disagree": 0, "too_close_to_tell": 1}}, "PBE0-D3(BJ) against ωB97M-V": {"on_each_member's_sign": {"agree": 4, "disagree": 0}, "on_each_pair's_order": {"agree": 5, "disagree": 0, "too_close_to_tell": 1}, "mean_difference": -3.55, "mean_absolute_difference_as_percent_of_the_mean_size": 2.8, "mean_absolute_difference_in_changes_between_members_as_percent_of_their_mean_size": 3.7}, "r²SCAN-D4 against ωB97M-V": {"on_each_member's_sign": {"agree": 4, "disagree": 0}, "on_each_pair's_order": {"agree": 5, "disagree": 0, "too_close_to_tell": 1}, "mean_difference": -8.88, "mean_absolute_difference_as_percent_of_the_mean_size": 7.1, "mean_absolute_difference_in_changes_between_members_as_percent_of_their_mean_size": 3.6}, "LC-ωPBE-D3(BJ) against ωB97M-V": {"on_each_member's_sign": {"agree": 4, "disagree": 0}, "on_each_pair's_order": {"agree": 6, "disagree": 0}, "mean_difference": -1.52, "mean_absolute_difference_as_percent_of_the_mean_size": 1.2, "mean_absolute_difference_in_changes_between_members_as_percent_of_their_mean_size": 8.3}, "CCSD(T) against ωB97M-V": {"on_each_member's_sign": {"agree": 4, "disagree": 0}, "on_each_pair's_order": {"agree": 6, "disagree": 0}, "mean_difference": 10.7, "mean_absolute_difference_as_percent_of_the_mean_size": 8.5, "mean_absolute_difference_in_changes_between_members_as_percent_of_their_mean_size": 8.6}, "ωB97M-V in C-PCM against ωB97M-V": {"on_each_member's_sign": {"agree": 4, "disagree": 0}, "on_each_pair's_order": {"agree": 5, "disagree": 0, "too_close_to_tell": 1}, "mean_difference": -0.025, "mean_absolute_difference_as_percent_of_the_mean_size": 0.6, "mean_absolute_difference_in_changes_between_members_as_percent_of_their_mean_size": 6.6}}}, {"quantity": "the path's highest free energy above the separate reactants at 25 °C, in kJ/mol", "methods_and_checks": ["Each cluster is a free molecule, whose name gives the bond that breaks after a dash, or as atoms 1 and 2 of its SMILES, and one step's rate isn't a film's etch rate. The functionals' values are def2-TZVPD single points by PySCF 2.15.1, in SMD water unless another continuum is named, on B3LYP-D4's structures, which a learned potential proposed, and with B3LYP-D4's vibrations. Any CCSD(T) is Psi4 1.11's DLPNO, with MP2's correction to the basis limit and ωB97M-V's solvation. The separate reactants are the cluster alone, and the etchant with its waters, each at 1 mol/L but for water, which is pure. Every method's barrier is along the path whose top is the lowest found by ωB97M-V, though it may start from a minimum beside that path, and every method's highest free energy is on that same path, which needn't be the lowest by the other methods. These calculations missed their check against measurements. ωB97M-V's barriers are 13 kJ/mol (17%) off on average for molecules in water, and order 49 of 53 clearly different pairs rightly, but its differences are about as far off as the measured ones are large. Against films' etch rates it's 27 kJ/mol (30%) off for Si, Ge and their compounds, and 44 (54%) too low for metals' oxides. It orders only 24 of 35 clear pairs of films rightly, and wrongly makes nitride faster than silica in dilute HF, and Ge slower than Si in H₂O₂."], "members": [{"member": "Si(OH)₃–OSiH₃", "ωB97M-V": 143.0, "PBE0-D3(BJ)": 139.4, "r²SCAN-D4": 133.9, "LC-ωPBE-D3(BJ)": 142.9, "CCSD(T)": 152.6, "ωB97M-V in C-PCM": 142.0}, {"member": "Si(OH)₂F–OSiH₃", "ωB97M-V": 125.7, "PBE0-D3(BJ)": 121.8, "r²SCAN-D4": 116.4, "LC-ωPBE-D3(BJ)": 124.3, "CCSD(T)": 135.9, "ωB97M-V in C-PCM": 125.2}, {"member": "Si(OH)F₂–OSiH₃", "ωB97M-V": 120.7, "PBE0-D3(BJ)": 116.5, "r²SCAN-D4": 111.1, "LC-ωPBE-D3(BJ)": 118.7, "CCSD(T)": 131.5, "ωB97M-V in C-PCM": 121.3}, {"member": "SiF₃–OSiH₃", "ωB97M-V": 112.0, "PBE0-D3(BJ)": 108.1, "r²SCAN-D4": 103.1, "LC-ωPBE-D3(BJ)": 109.4, "CCSD(T)": 124.2, "ωB97M-V in C-PCM": 112.8}], "agreement": {"margin": 4.0, "all methods": {"on_each_member's_sign": {"agree": 4, "disagree": 0}, "on_each_pair's_order": {"agree": 5, "disagree": 0, "too_close_to_tell": 1}}, "PBE0-D3(BJ) against ωB97M-V": {"on_each_member's_sign": {"agree": 4, "disagree": 0}, "on_each_pair's_order": {"agree": 6, "disagree": 0}, "mean_difference": -3.9, "mean_absolute_difference_as_percent_of_the_mean_size": 3.1, "mean_absolute_difference_in_changes_between_members_as_percent_of_their_mean_size": 1.8}, "r²SCAN-D4 against ωB97M-V": {"on_each_member's_sign": {"agree": 4, "disagree": 0}, "on_each_pair's_order": {"agree": 6, "disagree": 0}, "mean_difference": -9.23, "mean_absolute_difference_as_percent_of_the_mean_size": 7.4, "mean_absolute_difference_in_changes_between_members_as_percent_of_their_mean_size": 2.3}, "LC-ωPBE-D3(BJ) against ωB97M-V": {"on_each_member's_sign": {"agree": 4, "disagree": 0}, "on_each_pair's_order": {"agree": 6, "disagree": 0}, "mean_difference": -1.52, "mean_absolute_difference_as_percent_of_the_mean_size": 1.2, "mean_absolute_difference_in_changes_between_members_as_percent_of_their_mean_size": 8.3}, "CCSD(T) against ωB97M-V": {"on_each_member's_sign": {"agree": 4, "disagree": 0}, "on_each_pair's_order": {"agree": 6, "disagree": 0}, "mean_difference": 10.7, "mean_absolute_difference_as_percent_of_the_mean_size": 8.5, "mean_absolute_difference_in_changes_between_members_as_percent_of_their_mean_size": 8.6}, "ωB97M-V in C-PCM against ωB97M-V": {"on_each_member's_sign": {"agree": 4, "disagree": 0}, "on_each_pair's_order": {"agree": 5, "disagree": 0, "too_close_to_tell": 1}, "mean_difference": -0.025, "mean_absolute_difference_as_percent_of_the_mean_size": 0.6, "mean_absolute_difference_in_changes_between_members_as_percent_of_their_mean_size": 6.6}}}, {"quantity": "the free energy of the whole reaction with the neutral reagent, between separate molecules with no explicit water at 25 °C, in kJ/mol", "methods_and_checks": ["Each cluster is a free molecule, whose name gives the bond that breaks after a dash, or as atoms 1 and 2 of its SMILES, and one step's rate isn't a film's etch rate. The functionals' values are def2-TZVPD single points by PySCF 2.15.1, in SMD water unless another continuum is named, on B3LYP-D4's structures, which a learned potential proposed, and with B3LYP-D4's vibrations. Any CCSD(T) is Psi4 1.11's DLPNO, with MP2's correction to the basis limit and ωB97M-V's solvation. The separate reactants are the cluster alone, and the etchant with its waters, each at 1 mol/L but for water, which is pure.", "Against eight measured equilibria, ωB97M-V's net reactions are 28 kJ/mol (109%) too favourable for the four in which HF replaces a borate's OH, and 6 (47%) off on average for the rest."], "members": [{"member": "Si(OH)₃–OSiH₃", "ωB97M-V": 4.7, "PBE0-D3(BJ)": 5.0, "r²SCAN-D4": 3.9, "LC-ωPBE-D3(BJ)": 6.6, "CCSD(T)": 7.1, "ωB97M-V in C-PCM": 5.4}, {"member": "Si(OH)₂F–OSiH₃", "ωB97M-V": 3.5, "PBE0-D3(BJ)": 3.8, "r²SCAN-D4": 2.5, "LC-ωPBE-D3(BJ)": 5.3, "CCSD(T)": 6.0, "ωB97M-V in C-PCM": 4.3}, {"member": "Si(OH)F₂–OSiH₃", "ωB97M-V": 1.2, "PBE0-D3(BJ)": 1.5, "r²SCAN-D4": 0.1, "LC-ωPBE-D3(BJ)": 3.1, "CCSD(T)": 3.9, "ωB97M-V in C-PCM": 1.9}, {"member": "SiF₃–OSiH₃", "ωB97M-V": 1.5, "PBE0-D3(BJ)": 1.7, "r²SCAN-D4": 0.1, "LC-ωPBE-D3(BJ)": 3.7, "CCSD(T)": 4.0, "ωB97M-V in C-PCM": 2.2}], "agreement": {"margin": 4.0, "all methods": {"on_each_member's_sign": {"agree": 0, "disagree": 0, "too_close_to_tell": 4}, "on_each_pair's_order": {"agree": 0, "disagree": 0, "too_close_to_tell": 6}}, "PBE0-D3(BJ) against ωB97M-V": {"on_each_member's_sign": {"agree": 1, "disagree": 0, "too_close_to_tell": 3}, "on_each_pair's_order": {"agree": 0, "disagree": 0, "too_close_to_tell": 6}, "mean_difference": 0.275, "mean_absolute_difference_as_percent_of_the_mean_size": null, "mean_absolute_difference_in_changes_between_members_as_percent_of_their_mean_size": null}, "r²SCAN-D4 against ωB97M-V": {"on_each_member's_sign": {"agree": 0, "disagree": 0, "too_close_to_tell": 4}, "on_each_pair's_order": {"agree": 0, "disagree": 0, "too_close_to_tell": 6}, "mean_difference": -1.07, "mean_absolute_difference_as_percent_of_the_mean_size": null, "mean_absolute_difference_in_changes_between_members_as_percent_of_their_mean_size": null}, "LC-ωPBE-D3(BJ) against ωB97M-V": {"on_each_member's_sign": {"agree": 1, "disagree": 0, "too_close_to_tell": 3}, "on_each_pair's_order": {"agree": 0, "disagree": 0, "too_close_to_tell": 6}, "mean_difference": 1.95, "mean_absolute_difference_as_percent_of_the_mean_size": null, "mean_absolute_difference_in_changes_between_members_as_percent_of_their_mean_size": null}, "CCSD(T) against ωB97M-V": {"on_each_member's_sign": {"agree": 1, "disagree": 0, "too_close_to_tell": 3}, "on_each_pair's_order": {"agree": 0, "disagree": 0, "too_close_to_tell": 6}, "mean_difference": 2.52, "mean_absolute_difference_as_percent_of_the_mean_size": null, "mean_absolute_difference_in_changes_between_members_as_percent_of_their_mean_size": null}, "ωB97M-V in C-PCM against ωB97M-V": {"on_each_member's_sign": {"agree": 1, "disagree": 0, "too_close_to_tell": 3}, "on_each_pair's_order": {"agree": 0, "disagree": 0, "too_close_to_tell": 6}, "mean_difference": 0.725, "mean_absolute_difference_as_percent_of_the_mean_size": null, "mean_absolute_difference_in_changes_between_members_as_percent_of_their_mean_size": null}}}]}